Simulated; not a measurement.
{"formula": "BiS2", "space_group": "C2/m", "property": "point defect", "of": {"defect": "N on S's site", "site": ["S", "4i", 0.4229, 0, 0.4653]}, "method": {"name": "r²SCAN+rVV10 supercell at one k-point, searched from several starting structures in PBEsol, corrected for its size, and set against HSE06's band edges", "program": "VASP 6.6.1, with our DFT code for the band edges and the permittivity, and pydefect 0.10.1 for the correction", "known_error": "Twenty-four acceptors' levels were 0.26 eV from measured ones on average, and mostly too deep; formation energies were 0.5 eV off for Schottky and Frenkel pairs, nearly all in halides, and a like calculation of neutral oxygen vacancies was 0.8 eV off."}, "notes": ["Charges from +3 to −1 were calculated, in a supercell of 48 atoms whose images lie 10.0 Å apart. There, at one mean-value k-point, away from Γ, VASP relaxed 19 defect structures with PBEsol, and then, with r²SCAN+rVV10, the best at each charge that the defect held. A relaxation stops, often at its first step in the second functional, once it is predicted to gain under 4 meV more in the first or 8 meV in the second, and that gain is counted. One that runs out of steps may have up to 50 meV left. The size correction (after Kumagai and Oba) uses a static permittivity of 18 to 112 by axis. Of three sites it is on the one that is lowest at a charge of −1, by 0.34 and 0.37 eV in PBEsol. Its other charges were started only there, and on another site its levels may differ. Of the four sites that S has, only three were calculated.", "Each charge's spin was chosen at a k-point that splits degenerate levels, and in PBEsol unless another came close there, so a higher one may be the true one. Only the nearest neighbours are listed, so longer bonds may be left out.", "The remaining notes are on the crystal's structure and ground state.", "Without spin–orbit coupling, the gap in r²SCAN+rVV10 of a compound of Pb, Bi or Po can be far wider than the real one, as it is in PbTe and Bi₂Te₃.", "With spin–orbit coupling a gap in r²SCAN+rVV10 is usually too narrow, so it needn't be nearer the real one than the gap without."], "caution": "Some of these results are doubtful; see the notes after them.", "structure": {"cell": {"a": 15.835, "b": 4.021, "c": 11.403, "beta": 127.46}, "sites": [["Bi", "4i", 0.1053, 0, 0.3844], ["Bi", "4i", 0.203, 0, 0.1047], ["S", "4i", 0.1565, 0, 0.8409], ["S", "4i", 0.2866, 0, 0.6509], ["S", "4i", 0.4229, 0, 0.4653], ["S", "4i", 0.4642, 0, 0.052]], "relaxed_in": "r²SCAN+rVV10", "starting_structure": "a calculated one from the Materials Project"}, "values": {"stable_charges": null, "transition_levels": null, "formation_energy_with_fermi_level_at_valence_band_top_eV": null, "formation_energy_with_fermi_level_in_mid_gap_eV": null}, "ground_state": {"method": "r²SCAN+rVV10", "program": "our DFT code", "energy_above_hull_meV_per_atom": 11, "magnetic_order": "none"}, "notes_on_the_results": {"notes": ["The band edges are HSE06's, by our DFT code, 1.7 eV apart. Aligned by the mean electrostatic potential, HSE06's valence-band top lies 0.27 eV below r²SCAN+rVV10's, and its conduction-band bottom 0.13 eV above r²SCAN+rVV10's, whose gap is 1.30 eV with the supercell's settings. These values leave out spin–orbit coupling, which narrows the ground state's gap by 0.40 eV. Unless it is said below, a deep level stays put while those edges move, so its depth changes by that edge's shift.", "The defect's levels aren't settled, since at a charge of +3 the whole cell rearranged. Started from the same rearrangement, the perfect supercell gains nothing that matters in PBEsol, so the rearrangement is the defect's own, and reaches too far for this cell.", "The study goes on without counting those runs of the defect, so none of the numbers below is settled. As the Fermi level rises through the gap, the defect's charge goes from +1 to 0, then −1. (+1/0) lies 0.36 eV above the valence-band top and 1.34 eV below the conduction-band bottom. (0/−1) lies 0.69 eV above the valence-band top and 1.01 eV below the conduction-band bottom. A missing state could only deepen the acceptor level.", "At a charge of −1, it has 1 S at 1.66 Å, where S had 1 S at 2.06 Å, and lies 0.4 Å off the site. At a charge of 0, with one unpaired electron and 79% of the atoms' spin on one N and one S, it has 1 S at 1.61 Å, where S had 1 S at 2.06 Å, and lies 0.6 Å off the site. At a charge of +1, with two unpaired electrons and 75% of the atoms' spin on one N and one S, it has 1 S at 1.57 Å, where S had 1 S at 2.06 Å, and lies 0.6 Å off the site.", "Formation energy, not settled: 2.97 eV with the Fermi level in mid-gap (2.77 eV at the valence-band top and 2.12 eV at the conduction-band bottom), under the conditions of growth that favour the defect most, with chemical potentials, counted from the elements at 0 K, of −1.03 eV for N and 0.00 eV for S, in equilibrium with N₂ gas at 1000 K and 1 bar and elemental S. These energies put the crystal 11 meV per atom above its competing phases of other formulas, which is within the functional's error, so it is taken as level with them, which narrows the chemical potentials' range or fixes them.", "At a charge of 0 the defect can capture an electron from the conduction-band bottom, which frees 1.01 eV. Its luminescence isn't settled, since its levels aren't, so these numbers are only for information. The atoms then move, by 5.5 amu^½ Å in mass-weighted distance, and give 0.61 eV to phonons, so the emission peaks at 0.40 eV. Of that relaxation, 0.14 eV is the correction for the cell's size, mostly for the ions' polarisation beyond it. The motion and its forces are only those within the cell. By the forces that set off that motion, the phonons' mean energy is 35 meV, and so the Huang–Rhys factor is 18. That makes the band 0.34 eV wide at half its height in the cold, and 0.45 eV at 300 K. The two states' parabolas cross 0.07 eV up, which is the classical barrier to capture without light. Any error in HSE06's gap passes into these energies.", "At a charge of +3 at least one starting structure didn't settle, or rearranged the whole cell, and is left out.", "These further numbers aren't settled. Another state at a charge of +3 isn't counted, since the whole cell rearranged. If it is counted, then by r²SCAN+rVV10's own states, at +3, +2, +1, 0 and −1, the uncounted state at a charge of +3 misses being stable by 0.19 eV."]}, "run_times": {"this_property": ["Our DFT code, r²SCAN single point, 2 runs (12 atoms): 6 s (40 k-points) and 11 s (135 k-points) on 4 vCPUs.", "Our DFT code, r²SCAN single point with band energies, 3 runs (12 atoms, 40 k-points): from 6 s (bands at 63 k-points) to 8 s (bands at 87 k-points) on 16 vCPUs (AMD EPYC), summing to 21 s.", "Our DFT code, r²SCAN single point with band energies, 2 runs (12 atoms): 9 s (81 k-points, bands at 4 k-points) and 11 s (40 k-points, bands at 26 k-points) on 4 vCPUs (AMD EPYC).", "Our DFT code, HSE06 single point with band energies (12 atoms, 81 k-points, bands at 8 k-points): 4.2 min on 16 vCPUs (AMD EPYC).", "Our DFT code, r²SCAN DFPT Γ-point phonons, permittivity and Born charges with their ground state (12 atoms, 60 k-points, further k-points of its own for the field's response): 75 s on 16 vCPUs (AMD EPYC).", "Our DFT code, r²SCAN DFPT Γ-point phonons with their ground state (12 atoms, 240 k-points): 70 s on 16 vCPUs (AMD EPYC).", "pydefect, finite-size charge corrections, 51 runs: 2 to 4 s each on 4 vCPUs, summing to 2.1 min.", "Its runs, timed or not, include those on the perfect crystal, and any on an element, but not those behind its hull of competing phases."]}}